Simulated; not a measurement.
{"formula": "Sc11Ir4In9", "space_group": "Cmmm", "property": "orbital make-up of the electronic states", "method": {"name": "r²SCAN, with Löwdin's projections of the states", "program": "our DFT code", "known_error": "In our tests on 61 crystals, our DFT code and VASP agreed within 0.05 eV on a centre and 1 point on a share nine times in ten, but another choice of orbitals often changes a share by 10 to 60% of itself, and typically moves a centre by 0.1 eV, or by 0.3 for an early metal's d and 0.7 for a metal's p."}, "notes": ["Our DFT code projects the states on free atoms' orbitals, made orthogonal by Löwdin's method, and our own script averages over energy, so counts and shares are approximate.", "A shell's centre is the mean energy of the middle 80% of its filled states, over all its element's atoms, and its marks are the means around their 10% and 90% points. Its count includes its share of the bonds, so a formally empty shell has one too.", "Energies are from the Fermi level, and states are counted down to −12 eV, or −17 for Sc 3d, In 5s and In 5p. A shell may have gaps between its marks, so its centre is a mean and needn't be a level. Weight in a distant band can pull a mark far out, and the centre too.", "Densities of states are of both spins, and are converged to about 5%, except beside narrow peaks and in dips. Those at the Fermi level are averaged over about 0.1 eV, so beside a steep edge they take in its tail.", "The rest of the states lies in shells that aren't named, such as most elements' outer s, or in no orbital, as between the atoms. Most metals' empty p shells aren't projected on, so their neighbours' counts and shares take in part of that weight.", "The d shell of Sc is wide enough to take in part of the neighbours' states, so its weight in the filled states and at the Fermi level can be too high.", "These states are calculated without spin–orbit coupling, which would split In 5p and Ir 5d."], "caution": "The crystal's structure or ground state is in some doubt; see the notes after the results.", "structure": {"cell": {"a": 14.153, "b": 21.196, "c": 3.31}, "sites": [["Sc", "2a", 0, 0, 0], ["Sc", "4g", 0.3122, 0, 0], ["Sc", "4i", 0, 0.1577, 0], ["Sc", "4i", 0, 0.3742, 0], ["Sc", "8p", 0.2441, 0.1708, 0], ["Ir", "8q", 0.1536, 0.3974, 0.5], ["In", "2c", 0.5, 0, 0.5], ["In", "8q", 0.1054, 0.2615, 0.5], ["In", "8q", 0.1454, 0.0717, 0.5]], "relaxed_in": "r²SCAN", "starting_structure": "a calculated one from the Alexandria database"}, "values": {"filled_shells": {"Sc 3d": {"electrons_per_atom": 1.8, "centre_eV": -1.92, "lower_mark_eV": -4.7, "upper_mark_eV": -0.3}, "Ir 5d": {"electrons_per_atom": 8.1, "centre_eV": -2.7, "lower_mark_eV": -3.8, "upper_mark_eV": -1.4}, "In 5s": {"electrons_per_atom": 1.2, "centre_eV": -5.98, "lower_mark_eV": -8.0, "upper_mark_eV": -2.5}, "In 5p": {"electrons_per_atom": 2.5, "centre_eV": -2.61, "lower_mark_eV": -6.0, "upper_mark_eV": -0.6}}, "states_at_the_fermi_level_per_eV_per_atom": 0.45, "mean_states_per_eV_per_atom_in_ranges_from_the_fermi_level": {"−1.5 to 0 eV": 0.62, "−0.3 to 0 eV": 0.51, "0 to 0.3 eV": 0.4, "0 to 1.5 eV": 0.56}, "shares_at_the_fermi_level_percent": {"Sc 3d": 61, "In 5p": 21, "Ir 5d": 9, "In 5s": 2, "the rest": 8}, "states_at_the_fermi_level_per_eV_per_atom_of_its_element": {"Sc 3d": 0.6, "Ir 5d": 0.24, "In 5s": 0.018, "In 5p": 0.26}}, "ground_state": {"method": "r²SCAN", "program": "our DFT code", "energy_above_hull_meV_per_atom": 2, "magnetic_order": "ferromagnetic", "kind_of_order_is_decided_in_this_method": false}, "notes_on_the_results": {"notes": ["Within 1.5 eV of the Fermi level the density of states, per eV and atom and averaged over about 0.1 eV, is highest (0.77) at the upper end of that range. Within 1.5 eV of the Fermi level it is lowest (0.39) at +0.20 eV.", "The remaining notes are on the crystal's structure and ground state.", "The magnetic order is undecided, since the lowest states are too close to rank with confidence. DFT often gives a metal weak moments that the real one lacks, so this one's may not be real."]}, "run_times": {"this_property": ["Our DFT code, r²SCAN single point with density of states (24 atoms, 99 k-points, 720-point k-mesh for the density of states, spin-polarised): 8.1 min on 16 vCPUs (Intel Xeon)."]}}